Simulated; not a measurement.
{"material": "amorphous Nd₀.₆Hf₀.₄O₁.₇ on GaN", "family": "amorphous insulators on GaN and silicon carbide", "design": {"channel": "GaN", "host": "Nd", "guest": "Hf", "share": 0.4, "nitrogen": 0}, "what": "one periodic stack of amorphous Nd₀.₆Hf₀.₄O₁.₇ and GaN(0001), with two interfaces", "formula": "Ga120Hf15Nd22H18N120O72", "method": "Quenched from the melt with the learned potential PET-MAD, and partly relaxed in r²SCAN (our DFT code) with the channel's inner planes held. The barriers use this stack's line-up, HSE06 edges for the channel, and dielectric-dependent PBE0 edges for the vibrating glass. The channel is two mirrored halves, whose backs are capped with hydrogen and face each other across a gap.", "check_against_measurements": {"summary": "Barriers for holes were compared with 18 photoemission values from three groups, mostly of simple oxides on GaN. A change of insulator within one group's values was 0.63 eV off, against 1.03 eV for predicting no change, but among the metal oxides alone it was hardly better than predicting no change. Barriers for electrons failed the same check (1.6 eV off, no better than no change), and oxynitrides, the interface's own dipole and the other properties are unchecked.", "properties": {"barrier for holes": {"bar": "missed, with an error in a change of 0.63 eV, where 0.5 was allowed and predicting no change gives 1.03", "least_change_taken_as_resolved": "0.65 eV"}}, "failed": {"barrier for electrons": "an error in a change of 1.63 eV, against a bar of 0.50 and 1.60 for predicting no change"}}, "known_limit": "Against 12 measured cases on GaN and SiC, ten of this method's conduction edges were within about 0.8 eV, as often high as low. MgO's was about 3 eV too low, and that of an oxide of Al and Ti 1.5 eV too high. So a change in the barrier for electrons between insulators was no better than predicting none. Where our DFT code holds a lanthanide's 4f shell in the core, it uses pslibrary's PAW files with an added f projector. That projector was set by agreement with VASP, so a repeat in VASP isn't wholly independent.", "caveats": ["The learned potential treated Nd as La. DFT has Nd with its 4f shell in the core, so the edges leave out any 4f levels.", "By our own rule, a cell is partly crystallised if its cations' strongest Bragg peak is over half a perfect crystal's. Glassy ones have 0.15 to 0.4 of it, and some lie between.", "The hybrid's gaps of these glasses can miss those of real films by about 2 eV either way. Silica's is 9.9 eV against a measured 8.9 (Afanas'ev and Stesmans, 2000), and MgO's barriers on GaN are 2.3 eV for holes and 0.1 for electrons, against a measured 1.2 and 2.8 (Supardan and colleagues, 2019)."], "quench_ps": 13.8, "partly_crystallised": false, "strongest_bragg_peak_of_the_cations": 0.275, "barriers_ev": {"electrons": 2.005, "holes": 0.553}, "r2scan_gap_at_one_k_point_ev": 1.928, "largest_force_left_ev_angstrom": 0.154, "structure_from_learned_potential": {"lattice_angstrom": [[9.567, 5.524, 0.0], [-9.567, 5.524, 0.0], [0.0, 0.0, 46.413]], "sites_fractional": [["Ga", 0.9973, 0.4968, 0.6064], ["Ga", 0.1666, 0.8369, 0.602], ["Ga", 0.999, 0.9999, 0.6051], ["Ga", 0.1636, 0.3304, 0.6058], ["Ga", 0.33, 0.6666, 0.6038], ["Ga", 0.3367, 0.1649, 0.6049], ["Ga", 0.501, 0.5006, 0.5958], ["Ga", 0.6661, 0.8361, 0.6031], ["Ga", 0.4984, 0.9957, 0.6035], ["Ga", 0.6662, 0.3257, 0.6051], ["Ga", 0.8322, 0.6591, 0.6075], ["Ga", 0.8329, 0.1655, 0.606], ["N", 0.1625, 0.6651, 0.5909], ["N", 0.3357, 0.0017, 0.5894], ["N", 0.1692, 0.1659, 0.5915], ["N", 0.3312, 0.498, 0.591], ["N", 0.4973, 0.8296, 0.5895], ["N", 0.5016, 0.3326, 0.5909], ["N", 0.6697, 0.6677, 0.591], ["N", 0.8347, 0.0007, 0.5906], ["N", 0.6664, 0.1617, 0.5904], ["N", 0.8301, 0.495, 0.5915], ["N", 0.993, 0.8294, 0.5913], ["N", 0.0004, 0.3335, 0.5912], ["Ga", 0.1652, 0.6658, 0.5486], ["Ga", 0.334, 0.0003, 0.5479], ["Ga", 0.1668, 0.1664, 0.5491], ["Ga", 0.3306, 0.4995, 0.5477], ["Ga", 0.4996, 0.8332, 0.548], ["Ga", 0.5004, 0.3307, 0.5477], ["Ga", 0.6701, 0.6693, 0.5479], ["Ga", 0.8344, 0.0013, 0.5487], ["Ga", 0.6673, 0.1658, 0.5486], ["Ga", 0.8334, 0.4996, 0.5493], ["Ga", 0.9984, 0.8329, 0.5489], ["Ga", 0.9995, 0.3334, 0.5492], ["N", 0.0, 0.5, 0.5348], ["N", 0.1667, 0.8333, 0.5348], ["N", 0.0, 0.0, 0.5348], ["N", 0.1667, 0.3333, 0.5348], ["N", 0.3333, 0.6667, 0.5348], ["N", 0.3333, 0.1667, 0.5348], ["N", 0.5, 0.5, 0.5348], ["N", 0.6667, 0.8333, 0.5348], ["N", 0.5, 0.0, 0.5348], ["N", 0.6667, 0.3333, 0.5348], ["N", 0.8333, 0.6667, 0.5348], ["N", 0.8333, 0.1667, 0.5348], ["Ga", 0.0, 0.5, 0.4926], ["Ga", 0.1667, 0.8333, 0.4926], ["Ga", 0.0, 0.0, 0.4926], ["Ga", 0.1667, 0.3333, 0.4926], ["Ga", 0.3333, 0.6667, 0.4926], ["Ga", 0.3333, 0.1667, 0.4926], ["Ga", 0.5, 0.5, 0.4926], ["Ga", 0.6667, 0.8333, 0.4926], ["Ga", 0.5, 0.0, 0.4926], ["Ga", 0.6667, 0.3333, 0.4926], ["Ga", 0.8333, 0.6667, 0.4926], ["Ga", 0.8333, 0.1667, 0.4926], ["N", 0.1667, 0.6667, 0.4788], ["N", 0.3333, 1.0, 0.4788], ["N", 0.1667, 0.1667, 0.4788], ["N", 0.3333, 0.5, 0.4788], ["N", 0.5, 0.8333, 0.4788], ["N", 0.5, 0.3333, 0.4788], ["N", 0.6667, 0.6667, 0.4788], ["N", 0.8333, 1.0, 0.4788], ["N", 0.6667, 0.1667, 0.4788], ["N", 0.8333, 0.5, 0.4788], ["N", 0.0, 0.8333, 0.4788], ["N", 1.0, 0.3333, 0.4788], ["Ga", 0.1667, 0.6667, 0.4366], ["Ga", 0.3333, 1.0, 0.4366], ["Ga", 0.1667, 0.1667, 0.4366], ["Ga", 0.3333, 0.5, 0.4366], ["Ga", 0.5, 0.8333, 0.4366], ["Ga", 0.5, 0.3333, 0.4366], ["Ga", 0.6667, 0.6667, 0.4366], ["Ga", 0.8333, 1.0, 0.4366], ["Ga", 0.6667, 0.1667, 0.4366], ["Ga", 0.8333, 0.5, 0.4366], ["Ga", 0.0, 0.8333, 0.4366], ["Ga", 1.0, 0.3333, 0.4366], ["N", 0.0, 0.5, 0.4229], ["N", 0.1667, 0.8333, 0.4229], ["N", 0.0, 0.0, 0.4229], ["N", 0.1667, 0.3333, 0.4229], ["N", 0.3333, 0.6667, 0.4229], ["N", 0.3333, 0.1667, 0.4229], ["N", 0.5, 0.5, 0.4229], ["N", 0.6667, 0.8333, 0.4229], ["N", 0.5, 0.0, 0.4229], ["N", 0.6667, 0.3333, 0.4229], ["N", 0.8333, 0.6667, 0.4229], ["N", 0.8333, 0.1667, 0.4229], ["Ga", 0.0, 0.5, 0.3807], ["Ga", 0.1667, 0.8333, 0.3807], ["Ga", 0.0, 0.0, 0.3807], ["Ga", 0.1667, 0.3333, 0.3807], ["Ga", 0.3333, 0.6667, 0.3807], ["Ga", 0.3333, 0.1667, 0.3807], ["Ga", 0.5, 0.5, 0.3807], ["Ga", 0.6667, 0.8333, 0.3807], ["Ga", 0.5, 0.0, 0.3807], ["Ga", 0.6667, 0.3333, 0.3807], ["Ga", 0.8333, 0.6667, 0.3807], ["Ga", 0.8333, 0.1667, 0.3807], ["N", 0.1667, 0.6667, 0.3669], ["N", 0.3333, 1.0, 0.3669], ["N", 0.1667, 0.1667, 0.3669], ["N", 0.3333, 0.5, 0.3669], ["N", 0.5, 0.8333, 0.3669], ["N", 0.5, 0.3333, 0.3669], ["N", 0.6667, 0.6667, 0.3669], ["N", 0.8333, 1.0, 0.3669], ["N", 0.6667, 0.1667, 0.3669], ["N", 0.8333, 0.5, 0.3669], ["N", 0.0, 0.8333, 0.3669], ["N", 1.0, 0.3333, 0.3669], ["H", 0.3333, 1.0, 0.3449], ["H", 0.1667, 0.1667, 0.3449], ["H", 0.3333, 0.5, 0.3449], ["H", 0.5, 0.8333, 0.3449], ["H", 0.6667, 0.6667, 0.3449], ["H", 0.6667, 0.1667, 0.3449], ["H", 0.8333, 0.5, 0.3449], ["H", 0.0, 0.8333, 0.3449], ["H", 1.0, 0.3333, 0.3449], ["Ga", 0.005, 0.5013, 0.0005], ["Ga", 0.1637, 0.8324, 0.9992], ["Ga", 0.0005, 0.0032, 0.9994], ["Ga", 0.1663, 0.3316, 0.0018], ["Ga", 0.3339, 0.6676, 0.9998], ["Ga", 0.3325, 0.1659, 0.9985], ["Ga", 0.4925, 0.493, 0.9997], ["Ga", 0.6706, 0.8419, 0.9998], ["Ga", 0.5057, 0.9987, 0.9989], ["Ga", 0.6584, 0.3228, 0.0015], ["Ga", 0.8324, 0.6686, 0.0081], ["Ga", 0.8356, 0.17, 0.0019], ["N", 0.1674, 0.6693, 0.0138], ["N", 0.3351, 0.999, 0.0119], ["N", 0.1686, 0.1655, 0.0142], ["N", 0.3321, 0.5008, 0.0143], ["N", 0.5012, 0.8328, 0.014], ["N", 0.4964, 0.3309, 0.0142], ["N", 0.6624, 0.6663, 0.0122], ["N", 0.8365, 0.0029, 0.0144], ["N", 0.6672, 0.1639, 0.0152], ["N", 0.8308, 0.4979, 0.0123], ["N", 0.9995, 0.835, 0.0146], ["N", 0.0015, 0.3355, 0.015], ["Ga", 0.1675, 0.6675, 0.0558], ["Ga", 0.3344, 0.0005, 0.055], ["Ga", 0.1675, 0.1666, 0.056], ["Ga", 0.3329, 0.5004, 0.0561], ["Ga", 0.4999, 0.8337, 0.0558], ["Ga", 0.4986, 0.3325, 0.0561], ["Ga", 0.6636, 0.6667, 0.0564], ["Ga", 0.8342, 0.0005, 0.0562], ["Ga", 0.6664, 0.1653, 0.0566], ["Ga", 0.8332, 0.4977, 0.0566], ["Ga", 0.0026, 0.836, 0.057], ["Ga", 0.0004, 0.3334, 0.0566], ["N", 0.0, 0.5, 0.0697], ["N", 0.1667, 0.8333, 0.0697], ["N", 0.0, 0.0, 0.0697], ["N", 0.1667, 0.3333, 0.0697], ["N", 0.3333, 0.6667, 0.0697], ["N", 0.3333, 0.1667, 0.0697], ["N", 0.5, 0.5, 0.0697], ["N", 0.6667, 0.8333, 0.0697], ["N", 0.5, 0.0, 0.0697], ["N", 0.6667, 0.3333, 0.0697], ["N", 0.8333, 0.6667, 0.0697], ["N", 0.8333, 0.1667, 0.0697], ["Ga", 0.0, 0.5, 0.1119], ["Ga", 0.1667, 0.8333, 0.1119], ["Ga", 0.0, 0.0, 0.1119], ["Ga", 0.1667, 0.3333, 0.1119], ["Ga", 0.3333, 0.6667, 0.1119], ["Ga", 0.3333, 0.1667, 0.1119], ["Ga", 0.5, 0.5, 0.1119], ["Ga", 0.6667, 0.8333, 0.1119], ["Ga", 0.5, 0.0, 0.1119], ["Ga", 0.6667, 0.3333, 0.1119], ["Ga", 0.8333, 0.6667, 0.1119], ["Ga", 0.8333, 0.1667, 0.1119], ["N", 0.1667, 0.6667, 0.1257], ["N", 0.3333, 1.0, 0.1257], ["N", 0.1667, 0.1667, 0.1257], ["N", 0.3333, 0.5, 0.1257], ["N", 0.5, 0.8333, 0.1257], ["N", 0.5, 0.3333, 0.1257], ["N", 0.6667, 0.6667, 0.1257], ["N", 0.8333, 1.0, 0.1257], ["N", 0.6667, 0.1667, 0.1257], ["N", 0.8333, 0.5, 0.1257], ["N", 0.0, 0.8333, 0.1257], ["N", 1.0, 0.3333, 0.1257], ["Ga", 0.1667, 0.6667, 0.1679], ["Ga", 0.3333, 1.0, 0.1679], ["Ga", 0.1667, 0.1667, 0.1679], ["Ga", 0.3333, 0.5, 0.1679], ["Ga", 0.5, 0.8333, 0.1679], ["Ga", 0.5, 0.3333, 0.1679], ["Ga", 0.6667, 0.6667, 0.1679], ["Ga", 0.8333, 1.0, 0.1679], ["Ga", 0.6667, 0.1667, 0.1679], ["Ga", 0.8333, 0.5, 0.1679], ["Ga", 0.0, 0.8333, 0.1679], ["Ga", 1.0, 0.3333, 0.1679], ["N", 0.0, 0.5, 0.1817], ["N", 0.1667, 0.8333, 0.1817], ["N", 0.0, 0.0, 0.1817], ["N", 0.1667, 0.3333, 0.1817], ["N", 0.3333, 0.6667, 0.1817], ["N", 0.3333, 0.1667, 0.1817], ["N", 0.5, 0.5, 0.1817], ["N", 0.6667, 0.8333, 0.1817], ["N", 0.5, 0.0, 0.1817], ["N", 0.6667, 0.3333, 0.1817], ["N", 0.8333, 0.6667, 0.1817], ["N", 0.8333, 0.1667, 0.1817], ["Ga", 0.0, 0.5, 0.2238], ["Ga", 0.1667, 0.8333, 0.2238], ["Ga", 0.0, 0.0, 0.2238], ["Ga", 0.1667, 0.3333, 0.2238], ["Ga", 0.3333, 0.6667, 0.2238], ["Ga", 0.3333, 0.1667, 0.2238], ["Ga", 0.5, 0.5, 0.2238], ["Ga", 0.6667, 0.8333, 0.2238], ["Ga", 0.5, 0.0, 0.2238], ["Ga", 0.6667, 0.3333, 0.2238], ["Ga", 0.8333, 0.6667, 0.2238], ["Ga", 0.8333, 0.1667, 0.2238], ["N", 0.1667, 0.6667, 0.2376], ["N", 0.3333, 1.0, 0.2376], ["N", 0.1667, 0.1667, 0.2376], ["N", 0.3333, 0.5, 0.2376], ["N", 0.5, 0.8333, 0.2376], ["N", 0.5, 0.3333, 0.2376], ["N", 0.6667, 0.6667, 0.2376], ["N", 0.8333, 1.0, 0.2376], ["N", 0.6667, 0.1667, 0.2376], ["N", 0.8333, 0.5, 0.2376], ["N", 0.0, 0.8333, 0.2376], ["N", 1.0, 0.3333, 0.2376], ["H", 0.3333, 1.0, 0.2596], ["H", 0.1667, 0.1667, 0.2596], ["H", 0.3333, 0.5, 0.2596], ["H", 0.5, 0.8333, 0.2596], ["H", 0.6667, 0.6667, 0.2596], ["H", 0.6667, 0.1667, 0.2596], ["H", 0.8333, 0.5, 0.2596], ["H", 0.0, 0.8333, 0.2596], ["H", 1.0, 0.3333, 0.2596], ["O", 0.7365, 0.6534, 0.9226], ["O", 0.488, 0.7263, 0.8422], ["Nd", 0.8116, 0.8107, 0.6753], ["O", 0.1911, 0.4278, 0.9133], ["Nd", 0.1525, 0.4925, 0.7331], ["O", 0.8781, 0.897, 0.8514], ["O", 0.5433, 0.0139, 0.9595], ["O", 0.9836, 0.3194, 0.7019], ["O", 0.5521, 0.8612, 0.7464], ["O", 0.1734, 0.1783, 0.6912], ["O", 0.9106, 0.1707, 0.9085], ["Nd", 0.4886, 0.2599, 0.7397], ["O", 0.939, 0.079, 0.7746], ["O", 0.045, 0.2418, 0.8337], ["Nd", 0.8785, 0.3128, 0.8664], ["Nd", 0.3042, 0.5361, 0.8657], ["O", 0.3258, 0.6684, 0.6433], ["Nd", 0.7791, 0.4826, 0.9362], ["O", 0.5251, 0.3479, 0.6916], ["Hf", 0.9037, 0.2098, 0.8001], ["O", 0.6689, 0.509, 0.7521], ["O", 0.6609, 0.2243, 0.7047], ["Hf", 0.5127, 0.1265, 0.6719], ["O", 0.7523, 0.1042, 0.8343], ["O", 0.2505, 0.7667, 0.8147], ["O", 0.36, 0.1659, 0.645], ["Hf", 0.1813, 0.0264, 0.6674], ["O", 0.0482, 0.8683, 0.6929], ["O", 0.5544, 0.6809, 0.688], ["Hf", 0.735, 0.0345, 0.9327], ["O", 0.3078, 0.7139, 0.6984], ["Hf", 0.5442, 0.4, 0.8726], ["Nd", 0.082, 0.0959, 0.8647], ["Hf", 0.6323, 0.2048, 0.8124], ["O", 0.6224, 0.0892, 0.9073], ["O", 0.5621, 0.3113, 0.9097], ["Nd", 0.0567, 0.0268, 0.7331], ["Nd", 0.0509, 0.5728, 0.8075], ["O", 0.3286, 0.1625, 0.9574], ["Nd", 0.6201, 0.5263, 0.8054], ["O", 0.3354, 0.4598, 0.7218], ["Nd", 0.2441, 0.2959, 0.7975], ["O", 0.26, 0.1716, 0.76], ["O", 0.3349, 0.0202, 0.6955], ["Nd", 0.2758, 0.9708, 0.7941], ["O", 0.6866, 0.87, 0.9605], ["O", 0.3981, 0.3769, 0.8437], ["O", 0.4129, 0.524, 0.7856], ["Hf", 0.4919, 0.1304, 0.9333], ["O", 0.883, 0.034, 0.6999], ["O", 0.8499, 0.1871, 0.962], ["O", 0.3902, 0.7323, 0.898], ["Nd", 0.5515, 0.9307, 0.8647], ["Hf", 0.8046, 0.7762, 0.8872], ["Hf", 0.1401, 0.9846, 0.934], ["O", 0.0483, 0.8524, 0.7637], ["O", 0.5217, 0.28, 0.7929], ["Hf", 0.3065, 0.3382, 0.9327], ["O", 0.9245, 0.4337, 0.9098], ["O", 0.6334, 0.2949, 0.9626], ["O", 0.2683, 0.7176, 0.7568], ["Nd", 0.2119, 0.7096, 0.9274], ["O", 0.8148, 0.6357, 0.6473], ["O", 0.4651, 0.4716, 0.9604], ["Nd", 0.3776, 0.4156, 0.6761], ["O", 0.4357, 0.4671, 0.9006], ["Nd", 0.9013, 0.8788, 0.8025], ["O", 0.5467, 0.9637, 0.6954], ["Nd", 0.5602, 0.6455, 0.7387], ["O", 0.0081, 0.0149, 0.6456], ["O", 0.8507, 0.1722, 0.645], ["O", 0.0704, 0.3838, 0.7803], ["Nd", 0.5275, 0.6793, 0.9323], ["Hf", 0.4901, 0.8021, 0.6668], ["O", 0.811, 0.7697, 0.7279], ["O", 0.4829, 0.0115, 0.8214], ["O", 0.0135, 0.0019, 0.9607], ["Hf", 0.9993, 0.1993, 0.6713], ["O", 0.6481, 0.2861, 0.644], ["Hf", 0.0101, 0.3405, 0.9358], ["O", 0.6564, 0.8379, 0.6423], ["O", 0.1334, 0.8239, 0.9599], ["O", 0.1539, 0.0539, 0.8214], ["O", 0.8701, 0.6354, 0.7937], ["O", 0.9876, 0.5038, 0.646], ["Nd", 0.7941, 0.433, 0.6785], ["O", 0.1571, 0.3203, 0.962], ["O", 0.9593, 0.5786, 0.7205], ["O", 0.0074, 0.4981, 0.9609], ["Nd", 0.1244, 0.6984, 0.6722], ["O", 0.089, 0.5123, 0.8535], ["O", 0.85, 0.3576, 0.8169], ["Nd", 0.745, 0.0956, 0.7286], ["O", 0.0057, 0.8795, 0.901], ["O", 0.6308, 0.301, 0.8509], ["Hf", 0.8806, 0.6596, 0.7484], ["O", 0.4889, 0.9757, 0.6432], ["O", 0.6749, 0.7471, 0.7887], ["Hf", 0.3918, 0.8723, 0.7289], ["O", 0.1718, 0.87, 0.6408], ["O", 0.7035, 0.8774, 0.901], ["O", 0.73, 0.1716, 0.7761], ["O", 0.3425, 0.6794, 0.9605], ["O", 0.1701, 0.3299, 0.6455], ["O", 0.2104, 0.1651, 0.9087], ["Nd", 0.4559, 0.7692, 0.7955], ["O", 0.6991, 0.5921, 0.8634], ["O", 0.3141, 0.9685, 0.9177], ["O", 0.4259, 0.0317, 0.7542]]}, "structure_after_r2scan": {"lattice_angstrom": [[9.567, 5.524, 0.0], [-9.567, 5.524, 0.0], [0.0, 0.0, 46.413]], "sites_fractional": [["Ga", 0.996, 0.4985, 0.609], ["Ga", 0.1676, 0.8377, 0.604], ["Ga", 0.998, 1.0, 0.6057], ["Ga", 0.161, 0.3297, 0.6061], ["Ga", 0.3319, 0.6612, 0.6043], ["Ga", 0.3355, 0.1672, 0.6043], ["Ga", 0.5006, 0.5005, 0.5961], ["Ga", 0.6667, 0.8372, 0.6036], ["Ga", 0.4965, 0.9939, 0.6031], ["Ga", 0.6653, 0.3262, 0.6062], ["Ga", 0.8315, 0.6605, 0.6081], ["Ga", 0.8323, 0.1654, 0.6065], ["N", 0.1649, 0.6656, 0.5925], ["N", 0.3345, 0.0018, 0.5896], ["N", 0.1666, 0.1656, 0.5913], ["N", 0.3292, 0.4934, 0.59], ["N", 0.4967, 0.8281, 0.5896], ["N", 0.5029, 0.3334, 0.5905], ["N", 0.6693, 0.6683, 0.5912], ["N", 0.8348, 0.0016, 0.5906], ["N", 0.6651, 0.1622, 0.591], ["N", 0.8295, 0.4956, 0.5923], ["N", 0.9943, 0.8299, 0.5919], ["N", 0.9984, 0.3355, 0.5919], ["Ga", 0.1653, 0.6659, 0.5497], ["Ga", 0.3334, 0.9999, 0.5482], ["Ga", 0.1662, 0.1665, 0.5493], ["Ga", 0.3303, 0.4988, 0.5477], ["Ga", 0.4995, 0.8328, 0.5482], ["Ga", 0.5008, 0.331, 0.5479], ["Ga", 0.6702, 0.6695, 0.5483], ["Ga", 0.8345, 0.0015, 0.5489], ["Ga", 0.6673, 0.1661, 0.5491], ["Ga", 0.8334, 0.4996, 0.55], ["Ga", 0.9987, 0.833, 0.5496], ["Ga", 0.9993, 0.3342, 0.5498], ["N", 0.0, 0.5, 0.5348], ["N", 0.1667, 0.8333, 0.5348], ["N", 0.0, 0.0, 0.5348], ["N", 0.1667, 0.3333, 0.5348], ["N", 0.3333, 0.6667, 0.5348], ["N", 0.3333, 0.1667, 0.5348], ["N", 0.5, 0.5, 0.5348], ["N", 0.6667, 0.8333, 0.5348], ["N", 0.5, 0.0, 0.5348], ["N", 0.6667, 0.3333, 0.5348], ["N", 0.8333, 0.6667, 0.5348], ["N", 0.8333, 0.1667, 0.5348], ["Ga", 0.0, 0.5, 0.4926], ["Ga", 0.1667, 0.8333, 0.4926], ["Ga", 0.0, 0.0, 0.4926], ["Ga", 0.1667, 0.3333, 0.4926], ["Ga", 0.3333, 0.6667, 0.4926], ["Ga", 0.3333, 0.1667, 0.4926], ["Ga", 0.5, 0.5, 0.4926], ["Ga", 0.6667, 0.8333, 0.4926], ["Ga", 0.5, 0.0, 0.4926], ["Ga", 0.6667, 0.3333, 0.4926], ["Ga", 0.8333, 0.6667, 0.4926], ["Ga", 0.8333, 0.1667, 0.4926], ["N", 0.1667, 0.6667, 0.4788], ["N", 0.3333, 1.0, 0.4788], ["N", 0.1667, 0.1667, 0.4788], ["N", 0.3333, 0.5, 0.4788], ["N", 0.5, 0.8333, 0.4788], ["N", 0.5, 0.3333, 0.4788], ["N", 0.6667, 0.6667, 0.4788], ["N", 0.8333, 1.0, 0.4788], ["N", 0.6667, 0.1667, 0.4788], ["N", 0.8333, 0.5, 0.4788], ["N", 0.0, 0.8333, 0.4788], ["N", 1.0, 0.3333, 0.4788], ["Ga", 0.1667, 0.6667, 0.4366], ["Ga", 0.3333, 1.0, 0.4366], ["Ga", 0.1667, 0.1667, 0.4366], ["Ga", 0.3333, 0.5, 0.4366], ["Ga", 0.5, 0.8333, 0.4366], ["Ga", 0.5, 0.3333, 0.4366], ["Ga", 0.6667, 0.6667, 0.4366], ["Ga", 0.8333, 1.0, 0.4366], ["Ga", 0.6667, 0.1667, 0.4366], ["Ga", 0.8333, 0.5, 0.4366], ["Ga", 0.0, 0.8333, 0.4366], ["Ga", 1.0, 0.3333, 0.4366], ["N", 0.0, 0.5, 0.4229], ["N", 0.1667, 0.8333, 0.4229], ["N", 0.0, 0.0, 0.4229], ["N", 0.1667, 0.3333, 0.4229], ["N", 0.3333, 0.6667, 0.4229], ["N", 0.3333, 0.1667, 0.4229], ["N", 0.5, 0.5, 0.4229], ["N", 0.6667, 0.8333, 0.4229], ["N", 0.5, 0.0, 0.4229], ["N", 0.6667, 0.3333, 0.4229], ["N", 0.8333, 0.6667, 0.4229], ["N", 0.8333, 0.1667, 0.4229], ["Ga", 0.0, 0.5, 0.3807], ["Ga", 0.1667, 0.8333, 0.3807], ["Ga", 0.0, 0.0, 0.3807], ["Ga", 0.1667, 0.3333, 0.3807], ["Ga", 0.3333, 0.6667, 0.3807], ["Ga", 0.3333, 0.1667, 0.3807], ["Ga", 0.5, 0.5, 0.3807], ["Ga", 0.6667, 0.8333, 0.3807], ["Ga", 0.5, 0.0, 0.3807], ["Ga", 0.6667, 0.3333, 0.3807], ["Ga", 0.8333, 0.6667, 0.3807], ["Ga", 0.8333, 0.1667, 0.3807], ["N", 0.1667, 0.6667, 0.3669], ["N", 0.3333, 1.0, 0.3669], ["N", 0.1667, 0.1667, 0.3669], ["N", 0.3333, 0.5, 0.3669], ["N", 0.5, 0.8333, 0.3669], ["N", 0.5, 0.3333, 0.3669], ["N", 0.6667, 0.6667, 0.3669], ["N", 0.8333, 1.0, 0.3669], ["N", 0.6667, 0.1667, 0.3669], ["N", 0.8333, 0.5, 0.3669], ["N", 0.0, 0.8333, 0.3669], ["N", 1.0, 0.3333, 0.3669], ["H", 0.3333, 1.0, 0.3449], ["H", 0.1667, 0.1667, 0.3449], ["H", 0.3333, 0.5, 0.3449], ["H", 0.5, 0.8333, 0.3449], ["H", 0.6667, 0.6667, 0.3449], ["H", 0.6667, 0.1667, 0.3449], ["H", 0.8333, 0.5, 0.3449], ["H", 0.0, 0.8333, 0.3449], ["H", 1.0, 0.3333, 0.3449], ["Ga", 0.0053, 0.5031, 0.999], ["Ga", 0.1661, 0.8339, 0.9986], ["Ga", 0.0024, 0.0044, 0.9985], ["Ga", 0.1672, 0.3332, 0.0009], ["Ga", 0.3368, 0.6692, 0.9991], ["Ga", 0.3344, 0.1674, 0.9977], ["Ga", 0.4936, 0.4946, 0.9989], ["Ga", 0.6718, 0.8439, 0.9989], ["Ga", 0.5062, 0.0009, 0.9985], ["Ga", 0.6608, 0.3257, 0.9999], ["Ga", 0.8338, 0.6698, 0.0071], ["Ga", 0.8366, 0.1716, 0.0006], ["N", 0.169, 0.6698, 0.0132], ["N", 0.336, 0.001, 0.012], ["N", 0.1702, 0.1674, 0.0137], ["N", 0.3331, 0.5016, 0.014], ["N", 0.503, 0.8352, 0.0138], ["N", 0.4986, 0.3327, 0.0136], ["N", 0.6637, 0.668, 0.0121], ["N", 0.8383, 0.005, 0.0138], ["N", 0.6691, 0.1669, 0.0146], ["N", 0.8324, 0.4994, 0.0123], ["N", 0.0012, 0.8361, 0.0141], ["N", 0.0025, 0.3374, 0.0143], ["Ga", 0.1676, 0.6674, 0.0553], ["Ga", 0.3344, 0.0008, 0.0547], ["Ga", 0.1678, 0.1669, 0.0554], ["Ga", 0.3329, 0.5004, 0.0557], ["Ga", 0.5, 0.8339, 0.0555], ["Ga", 0.4989, 0.3326, 0.0555], ["Ga", 0.6637, 0.6669, 0.0559], ["Ga", 0.8344, 0.0009, 0.0556], ["Ga", 0.6667, 0.1658, 0.056], ["Ga", 0.8333, 0.4978, 0.056], ["Ga", 0.0026, 0.8361, 0.0564], ["Ga", 0.0005, 0.3336, 0.0559], ["N", 0.0, 0.5, 0.0697], ["N", 0.1667, 0.8333, 0.0697], ["N", 0.0, 0.0, 0.0697], ["N", 0.1667, 0.3333, 0.0697], ["N", 0.3333, 0.6667, 0.0697], ["N", 0.3333, 0.1667, 0.0697], ["N", 0.5, 0.5, 0.0697], ["N", 0.6667, 0.8333, 0.0697], ["N", 0.5, 0.0, 0.0697], ["N", 0.6667, 0.3333, 0.0697], ["N", 0.8333, 0.6667, 0.0697], ["N", 0.8333, 0.1667, 0.0697], ["Ga", 0.0, 0.5, 0.1119], ["Ga", 0.1667, 0.8333, 0.1119], ["Ga", 0.0, 0.0, 0.1119], ["Ga", 0.1667, 0.3333, 0.1119], ["Ga", 0.3333, 0.6667, 0.1119], ["Ga", 0.3333, 0.1667, 0.1119], ["Ga", 0.5, 0.5, 0.1119], ["Ga", 0.6667, 0.8333, 0.1119], ["Ga", 0.5, 0.0, 0.1119], ["Ga", 0.6667, 0.3333, 0.1119], ["Ga", 0.8333, 0.6667, 0.1119], ["Ga", 0.8333, 0.1667, 0.1119], ["N", 0.1667, 0.6667, 0.1257], ["N", 0.3333, 1.0, 0.1257], ["N", 0.1667, 0.1667, 0.1257], ["N", 0.3333, 0.5, 0.1257], ["N", 0.5, 0.8333, 0.1257], ["N", 0.5, 0.3333, 0.1257], ["N", 0.6667, 0.6667, 0.1257], ["N", 0.8333, 1.0, 0.1257], ["N", 0.6667, 0.1667, 0.1257], ["N", 0.8333, 0.5, 0.1257], ["N", 0.0, 0.8333, 0.1257], ["N", 1.0, 0.3333, 0.1257], ["Ga", 0.1667, 0.6667, 0.1679], ["Ga", 0.3333, 1.0, 0.1679], ["Ga", 0.1667, 0.1667, 0.1679], ["Ga", 0.3333, 0.5, 0.1679], ["Ga", 0.5, 0.8333, 0.1679], ["Ga", 0.5, 0.3333, 0.1679], ["Ga", 0.6667, 0.6667, 0.1679], ["Ga", 0.8333, 1.0, 0.1679], ["Ga", 0.6667, 0.1667, 0.1679], ["Ga", 0.8333, 0.5, 0.1679], ["Ga", 0.0, 0.8333, 0.1679], ["Ga", 1.0, 0.3333, 0.1679], ["N", 0.0, 0.5, 0.1817], ["N", 0.1667, 0.8333, 0.1817], ["N", 0.0, 0.0, 0.1817], ["N", 0.1667, 0.3333, 0.1817], ["N", 0.3333, 0.6667, 0.1817], ["N", 0.3333, 0.1667, 0.1817], ["N", 0.5, 0.5, 0.1817], ["N", 0.6667, 0.8333, 0.1817], ["N", 0.5, 0.0, 0.1817], ["N", 0.6667, 0.3333, 0.1817], ["N", 0.8333, 0.6667, 0.1817], ["N", 0.8333, 0.1667, 0.1817], ["Ga", 0.0, 0.5, 0.2238], ["Ga", 0.1667, 0.8333, 0.2238], ["Ga", 0.0, 0.0, 0.2238], ["Ga", 0.1667, 0.3333, 0.2238], ["Ga", 0.3333, 0.6667, 0.2238], ["Ga", 0.3333, 0.1667, 0.2238], ["Ga", 0.5, 0.5, 0.2238], ["Ga", 0.6667, 0.8333, 0.2238], ["Ga", 0.5, 0.0, 0.2238], ["Ga", 0.6667, 0.3333, 0.2238], ["Ga", 0.8333, 0.6667, 0.2238], ["Ga", 0.8333, 0.1667, 0.2238], ["N", 0.1667, 0.6667, 0.2376], ["N", 0.3333, 1.0, 0.2376], ["N", 0.1667, 0.1667, 0.2376], ["N", 0.3333, 0.5, 0.2376], ["N", 0.5, 0.8333, 0.2376], ["N", 0.5, 0.3333, 0.2376], ["N", 0.6667, 0.6667, 0.2376], ["N", 0.8333, 1.0, 0.2376], ["N", 0.6667, 0.1667, 0.2376], ["N", 0.8333, 0.5, 0.2376], ["N", 0.0, 0.8333, 0.2376], ["N", 1.0, 0.3333, 0.2376], ["H", 0.3333, 1.0, 0.2596], ["H", 0.1667, 0.1667, 0.2596], ["H", 0.3333, 0.5, 0.2596], ["H", 0.5, 0.8333, 0.2596], ["H", 0.6667, 0.6667, 0.2596], ["H", 0.6667, 0.1667, 0.2596], ["H", 0.8333, 0.5, 0.2596], ["H", 0.0, 0.8333, 0.2596], ["H", 1.0, 0.3333, 0.2596], ["O", 0.7465, 0.6577, 0.9222], ["O", 0.498, 0.7313, 0.8411], ["Nd", 0.8109, 0.8195, 0.6761], ["O", 0.1948, 0.4326, 0.9121], ["Nd", 0.1352, 0.4767, 0.7334], ["O", 0.894, 0.9023, 0.8507], ["O", 0.541, 0.0182, 0.9595], ["O", 0.9634, 0.2984, 0.705], ["O", 0.562, 0.8393, 0.7461], ["O", 0.1694, 0.1873, 0.6911], ["O", 0.9168, 0.1742, 0.9075], ["Nd", 0.4868, 0.2485, 0.7385], ["O", 0.9518, 0.0715, 0.776], ["O", 0.0509, 0.2336, 0.8344], ["Nd", 0.918, 0.3176, 0.864], ["Nd", 0.3247, 0.5465, 0.8659], ["O", 0.3531, 0.6387, 0.6427], ["Nd", 0.7832, 0.4794, 0.9318], ["O", 0.5493, 0.42, 0.6984], ["Hf", 0.9119, 0.2037, 0.7997], ["O", 0.6801, 0.4934, 0.7541], ["O", 0.6548, 0.2326, 0.7044], ["Hf", 0.5198, 0.1189, 0.6715], ["O", 0.7571, 0.1086, 0.8348], ["O", 0.2758, 0.7761, 0.8107], ["O", 0.3585, 0.1802, 0.6437], ["Hf", 0.1878, 0.0412, 0.6676], ["O", 0.0561, 0.882, 0.6937], ["O", 0.558, 0.6897, 0.6884], ["Hf", 0.7417, 0.036, 0.9311], ["O", 0.3032, 0.7303, 0.6948], ["Hf", 0.5514, 0.4123, 0.8712], ["Nd", 0.1004, 0.0902, 0.863], ["Hf", 0.6476, 0.2101, 0.8134], ["O", 0.6246, 0.0857, 0.9067], ["O", 0.5748, 0.3128, 0.9061], ["Nd", 0.062, 0.0309, 0.7339], ["Nd", 0.0724, 0.5762, 0.806], ["O", 0.3346, 0.167, 0.9568], ["Nd", 0.6342, 0.51, 0.8036], ["O", 0.3224, 0.4731, 0.7188], ["Nd", 0.2483, 0.2891, 0.7976], ["O", 0.266, 0.1782, 0.7577], ["O", 0.3529, 0.0701, 0.6947], ["Nd", 0.3065, 0.9837, 0.7954], ["O", 0.6876, 0.8718, 0.9598], ["O", 0.3995, 0.3837, 0.8431], ["O", 0.4272, 0.5098, 0.7834], ["Hf", 0.4985, 0.1341, 0.9319], ["O", 0.8786, 0.028, 0.7016], ["O", 0.8526, 0.19, 0.9609], ["O", 0.4028, 0.7375, 0.8982], ["Nd", 0.5592, 0.9335, 0.8635], ["Hf", 0.8149, 0.7836, 0.8865], ["Hf", 0.1483, 0.9884, 0.9331], ["O", 0.044, 0.8502, 0.7619], ["O", 0.5211, 0.2555, 0.7896], ["Hf", 0.3079, 0.3435, 0.9319], ["O", 0.935, 0.4383, 0.9066], ["O", 0.6405, 0.3034, 0.961], ["O", 0.2709, 0.6896, 0.7566], ["Nd", 0.227, 0.7178, 0.9274], ["O", 0.8115, 0.6446, 0.6479], ["O", 0.4667, 0.4779, 0.9597], ["Nd", 0.3676, 0.4279, 0.6757], ["O", 0.4436, 0.4744, 0.9007], ["Nd", 0.9133, 0.8685, 0.8024], ["O", 0.5497, 0.9666, 0.6958], ["Nd", 0.5642, 0.6137, 0.7356], ["O", 0.0047, 0.0164, 0.6461], ["O", 0.8437, 0.1686, 0.6454], ["O", 0.0823, 0.3779, 0.7803], ["Nd", 0.5371, 0.6826, 0.9311], ["Hf", 0.4905, 0.7989, 0.6665], ["O", 0.8033, 0.7357, 0.7231], ["O", 0.487, 0.0366, 0.8284], ["O", 0.0186, 0.0025, 0.96], ["Hf", 0.9918, 0.1959, 0.6724], ["O", 0.6435, 0.2916, 0.6455], ["Hf", 0.0126, 0.345, 0.9344], ["O", 0.6638, 0.8472, 0.6426], ["O", 0.1451, 0.8294, 0.9593], ["O", 0.1718, 0.0558, 0.82], ["O", 0.89, 0.6318, 0.7944], ["O", 0.9815, 0.516, 0.648], ["Nd", 0.7667, 0.4505, 0.6808], ["O", 0.158, 0.3241, 0.9613], ["O", 0.9633, 0.5754, 0.7194], ["O", 0.0046, 0.502, 0.9594], ["Nd", 0.1039, 0.7055, 0.6763], ["O", 0.1161, 0.5169, 0.8502], ["O", 0.8701, 0.3585, 0.8165], ["Nd", 0.7436, 0.1002, 0.7275], ["O", 0.0176, 0.8847, 0.9001], ["O", 0.6452, 0.3442, 0.8434], ["Hf", 0.8862, 0.6543, 0.7485], ["O", 0.4813, 0.9656, 0.6425], ["O", 0.6905, 0.734, 0.7877], ["Hf", 0.4004, 0.8469, 0.7308], ["O", 0.1754, 0.8761, 0.6425], ["O", 0.7101, 0.8795, 0.9003], ["O", 0.7398, 0.166, 0.7758], ["O", 0.3512, 0.6802, 0.9599], ["O", 0.1586, 0.3288, 0.6456], ["O", 0.2189, 0.17, 0.9079], ["Nd", 0.4665, 0.7337, 0.7932], ["O", 0.7019, 0.6057, 0.8626], ["O", 0.3202, 0.9703, 0.9169], ["O", 0.4243, 0.0128, 0.7511]]}, "definitions": "The barrier for holes is the channel's valence edge less the insulator's, and that for electrons is the insulator's conduction edge less the channel's. By our own rule, the glass's valence edge passes over one filled level for every 20 anions, which in oxides usually puts it 0.2 to 0.7 eV under the highest, and with nitrogen can put it further. Its conduction edge passes over up to as many empty levels that are spread over fewer than ten atoms.", "run_times": ["r²SCAN and HSE06 on the channel's crystal in our DFT code (4 atoms): 11 s on 16 vCPUs (Intel Xeon).", "melt, quench and vibrations of the glass with PET-MAD, 6 runs (100 atoms): 715 to 1,890 s each on 4 vCPUs (AMD EPYC, Intel Xeon).", "r²SCAN relaxation of the glass in our DFT code, 6 runs (100 atoms): 227 to 576 s each on 16 vCPUs (AMD EPYC, Intel Xeon).", "levels of the glass in our DFT code, once with HSE06 and twice with dielectric-dependent PBE0, 6 runs (100 atoms): 357 to 734 s each on 16 vCPUs (AMD EPYC, Intel Xeon).", "melt and quench of the insulator on the channel with PET-MAD, 10 runs (277 atoms): 622 to 1,623 s each on 16 vCPUs (AMD EPYC, Intel Xeon).", "r²SCAN relaxation of the stack in our DFT code, 10 runs (367 atoms): 626 to 1,255 s each on 16 vCPUs (AMD EPYC, Intel Xeon)."]}